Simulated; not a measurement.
{"formula": "V6SiC4", "space_group": "Cmcm", "property": "plasma frequency and Fermi velocity", "method": {"name": "r²SCAN", "program": "The DFT code and BoltzTraP2 26.3.1", "known_error": "In our tests on 28 metals, its plasma frequencies missed the measured ones by 13% in the median and were mostly too high, most of all in the magnets Fe and FeSn, at 1.7 and 2.6 times the measured."}, "notes": ["BoltzTraP2 interpolated the bands from 482 irreducible k-points. The sums over the Fermi surface are at 300 K, without spin–orbit coupling. The plasma frequency is Drude's, unscreened. All electrons are taken to have one mean free path λ, which isn't calculated. Correlations that make electrons heavier are left out."], "structure": {"cell": {"a": 2.99, "b": 9.808, "c": 15.241}, "sites": [["V", "4a", 0, 0, 0], ["V", "4c", 0, 0.1413, 0.25], ["V", "8f", 0, 0.2786, 0.5804], ["V", "8f", 0, 0.4607, 0.1513], ["Si", "4c", 0, 0.8339, 0.25], ["C", "8f", 0, 0.0894, 0.1231], ["C", "8f", 0, 0.3613, 0.0402]], "relaxed_in": "r²SCAN", "starting_structure": "a calculated one from the Alexandria database"}, "values": {"plasma_frequency_eV": 2.84, "rms_fermi_velocity_1e5_m_per_s": 2.55, "resistivity_times_mean_free_path_1e-16_ohm_m2": 18.1, "lowest_plasma_frequency_eV": 2.22, "highest_plasma_frequency_eV": 3.28, "resistivity_times_mean_free_path_along_best_axis_1e-16_ohm_m2": 13.6, "resistivity_times_mean_free_path_along_worst_axis_1e-16_ohm_m2": 26.1}, "ground_state": {"method": "r²SCAN", "program": "dft", "energy_above_hull_meV_per_atom": 43, "magnetic_order": "none"}, "notes_on_the_results": {"notes": ["The plasma frequency is 3.28 eV along a, 2.91 along b and 2.22 along c, with a root mean square of 2.84.", "The resistivity times λ is 13.6 × 10⁻¹⁶ Ω m² along a, 18.5 along b and 26.1 along c, with a harmonic mean of 18.1."]}, "run_times": {"this_property": ["r²SCAN single point with band energies, 5 runs (22 atoms, 216 k-points): from 16 s (bands at 88 k-points) to 30 s (bands at 320 k-points) on 16 vCPUs (AMD EPYC), summing to 2.1 min.", "BoltzTraP2, band interpolation and Boltzmann transport, 3 runs (22 atoms, 13 bands): from 3 s (88 irreducible k-points) to 6 s (482 irreducible k-points) on 4 vCPUs (AMD EPYC), summing to 13 s.", "Together these used 34 vCPU-minutes."]}}